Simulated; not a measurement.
{"about": "The threshold displacement energy is the least kinetic energy that one atom of a crystal has to be given for a defect to be left behind. It decides which ions and electrons damage the crystal in plasma etching, ion implantation and electron microscopy, and it depends strongly on the direction of the kick.", "case": "Al, bonded to 4 As, in AlAs (zinc blende structure), kicked in one direction (random direction 2, along [−1 0.15 0.55], 46° from pointing at a bonded neighbour)", "series": ["Displacing Al, bonded to 4 As, in AlAs (zinc blende structure), as the kick's direction (indexed in cubic axes) changes", "Displacing an atom A, bonded to 4 X, in crystals AX of the zinc blende structure, with the kick's direction fixed (random direction 2, along [−1 0.15 0.55], 46° from pointing at a bonded neighbour), as the crystal changes"], "method": "Born–Oppenheimer molecular dynamics in r²SCAN, in VASP (plane waves to 300 eV, the PAW files Al, As, one mean-value k-point, no spin, and Gaussian smearing of 0.1 eV), in a cell of 144 atoms at the lattice constants of r²SCAN. One atom of the relaxed crystal is given the kick, and our own velocity Verlet integrator moves the atoms on VASP's forces. Friction on the half of the atoms that lie farthest from the kick stands in for the rest of the crystal. A trajectory ends once every atom is back on a site of its own element, though not necessarily its first one, or once the damage has stopped changing. What is left is then relaxed, and counts as damage if an atom is still out of place and the cell lies over 0.5 eV above the perfect one. The kick is raised in strides of 20%, or more while no atom gets far, and the first stride that leaves damage is halved. Where an atom first went over 1.8 bonds and came back, at under two thirds of the threshold, the kicks 9.5% on either side are tried too.", "limits": "The nuclei are classical and start at rest, with no thermal or zero-point motion, which would blur the threshold. The electrons stay in their lowest state without spin, so excited states and doping play no part. The cell as a whole is neutral, though a vacancy and an interstitial in it can take opposite charges. Damage counts as lasting if it's still there at the end, however small the barrier to its healing, so much of it may not survive at room temperature. A stronger kick doesn't always leave more damage, and a narrow window of damage can be missed between the kicks that were tried, or below them.", "tests_of_the_method": "The cell's size, the friction and the rules for ending a trajectory were tested without DFT, on 180 thresholds in eight classical models of Si, diamond, SiC, GaN, CdTe, quartz and MgO, against longer runs in cells of about 4,000 atoms with no friction, and with the damage relaxed in both. Of the thresholds for any damage, 60% were the same and 86% within 20%, but 8% differed by over a factor of 1.5, and those for a vacancy and an interstitial did about as well. In the same models a search in steps of 9.5% found a lower window of damage in a tenth of the cases, a median 30% lower. The PAW files' errors at short range are from two free atoms' energy in r²SCAN, in VASP at 400 eV, less that with all electrons, in PySCF. Of 24 relaxed vacancy–interstitial pairs that were drawn at random (in Al2O3, AlN, GaAs, Ge, MgO, Si3N4, SiC, SiGe, SiO2), and run for 0.5 ps at about 250 K, 24 lasted. ", "lab_check": "In tetrahedral semiconductors this method passed its check against measurements. It sets r²SCAN's least threshold for a vacancy and an interstitial, over 10 to 16 directions, against one study's least threshold for each atom, as measured by irradiation with electrons: Si in Si, 10.4 against 12.9 eV (−19%, Loferski and Rappaport, Phys. Rev. 111, 432 (1958)); Ge in Ge, 9.52 against 14.5 eV (−34%, Loferski and Rappaport, Phys. Rev. 111, 432 (1958)); C in diamond, 31.1 against 35 eV (−11%, Phys. Rev. B 14, 3690 (1976)); C in SiC (3C), 18 against 21 eV (−14%, Limoge, C. R. Physique 9, 370 (2008)); As in GaAs, 10.4 against 10 eV (+4%, Barry et al., IEEE Trans. Nucl. Sci. 37, 1726 (1990)); P in InP, 10.4 against 8 eV (+30%, Massarani and Bourgoin, Phys. Rev. B 34, 2470 (1986)); Ga in GaN, 23.7 against 19 eV (+25%, IEEE Trans. Nucl. Sci. (2002)). The median error is 19%, against a pass mark of 25%. Of the 13 pairs whose measured values differ by a factor of 1.5 or more, 11 are in the right order, against a mark of 80%, and the error in their log ratios is 32% of those ratios' size, against a mark of 50%. Our rule for an empty site was changed after InP's first results had been seen. That is 7 of the 14 atoms that were planned, and the rest were left out for their cost and their little use in chips. Indium in InP wasn't among them, as its two measurements disagree (3 to 4 eV, and 6.7), but our 10.4 eV is at least 55% over both, and with 6.7 the pairs' order would just miss its mark. Our damage may be among any element and has to last only a picosecond or less, whereas a measurement is put down to one element, and sees only defects that last far longer.", "crystal_in_r²SCAN": {"name": "AlAs (zinc blende structure)", "axes_in_which_directions_are_indexed_Å": {"a": [5.676, 0.0, 0.0], "b": [0.0, 5.676, 0.0], "c": [0.0, 0.0, 5.676]}, "volume_per_atom_Å³": 22.86, "masses_Da": {"Al": 26.98, "As": 74.92}, "shortest_distance_between_the_supercell's_images_Å": 16.5, "the_struck_atom's_bonds_Å": {"As": [2.46, 2.46, 2.46, 2.46]}, "the_struck_atom's_Bader_charge": 1.98, "mean_Bader_charges": {"Al": 1.98, "As": -1.98}}, "direction": {"name": "random direction 2, along [−1 0.15 0.55], 46° from pointing at a bonded neighbour", "unit_vector": [-0.869, 0.134, 0.476], "atoms_near_its_line": [{"element": "As", "ahead_Å": 0.75, "aside_Å": 2.34}, {"element": "As", "ahead_Å": 1.72, "aside_Å": 1.76}, {"element": "Al", "ahead_Å": 3.82, "aside_Å": 1.24}, {"element": "As", "ahead_Å": 4.57, "aside_Å": 1.14}]}, "threshold_displacement_energy_in_r²SCAN": {"for_any_lasting_damage": {"eV": 28.4, "between_eV": [27.1, 29.7]}, "for_a_vacancy_and_an_interstitial": {"eV": 28.4, "between_eV": [27.1, 29.7]}, "about": "Each is the middle of the two kicks that it lies between. The second needs an empty site: one that is left over when as many sites as possible are each given an atom of their own, within 0.8 of their shortest bond, or 0.65 for an atom of another element that has a nearer site. The second is usually sought up to three times the first, or 153 eV. The first also counts switched bonds and swapped atoms, if they cost over 0.5 eV. Either counts damage among any of the crystal's elements, and not only the struck one."}, "kicks_tried_in_r²SCAN": [{"kick_eV": 6.91, "outcome": "no damage: the crystal healed", "farthest_move_of_the_struck_atom_Å": 2.53, "most_kinetic_energy_of_another_atom_eV": 1.5, "fs": 221, "steps": 64, "drift_in_energy_as_percent_of_the_kick": 0.3}, {"kick_eV": 8.29, "outcome": "no damage: the crystal healed", "farthest_move_of_the_struck_atom_Å": 2.79, "most_kinetic_energy_of_another_atom_eV": 1.3, "fs": 233, "steps": 70, "drift_in_energy_as_percent_of_the_kick": 0.4}, {"kick_eV": 9.95, "outcome": "no damage: the crystal healed", "farthest_move_of_the_struck_atom_Å": 2.94, "most_kinetic_energy_of_another_atom_eV": 1.1, "fs": 237, "steps": 74, "drift_in_energy_as_percent_of_the_kick": 0.5}, {"kick_eV": 11.9, "outcome": "no damage: the crystal healed", "farthest_move_of_the_struck_atom_Å": 3.02, "most_kinetic_energy_of_another_atom_eV": 1.0, "fs": 236, "steps": 78, "drift_in_energy_as_percent_of_the_kick": -0.1}, {"kick_eV": 14.3, "outcome": "no damage: the crystal healed", "farthest_move_of_the_struck_atom_Å": 3.1, "most_kinetic_energy_of_another_atom_eV": 1.5, "fs": 238, "steps": 83, "drift_in_energy_as_percent_of_the_kick": -0.1}, {"kick_eV": 17.2, "outcome": "no damage: the crystal healed", "farthest_move_of_the_struck_atom_Å": 3.17, "most_kinetic_energy_of_another_atom_eV": 2.8, "fs": 212, "steps": 80, "drift_in_energy_as_percent_of_the_kick": -0.3}, {"kick_eV": 20.6, "outcome": "no damage: the crystal healed", "farthest_move_of_the_struck_atom_Å": 3.24, "most_kinetic_energy_of_another_atom_eV": 4.6, "fs": 692, "steps": 190, "drift_in_energy_as_percent_of_the_kick": -0.9}, {"kick_eV": 24.8, "outcome": "no damage: the crystal healed", "farthest_move_of_the_struck_atom_Å": 3.36, "most_kinetic_energy_of_another_atom_eV": 7.1, "fs": 579, "steps": 182, "drift_in_energy_as_percent_of_the_kick": -0.6}, {"kick_eV": 27.1, "outcome": "no damage: the crystal healed", "farthest_move_of_the_struck_atom_Å": 3.97, "most_kinetic_energy_of_another_atom_eV": 8.5, "fs": 548, "steps": 172, "drift_in_energy_as_percent_of_the_kick": -0.4}, {"kick_eV": 29.7, "outcome": "damage (empty sites: 1 Al and 1 As; atoms between sites or sharing one: 1 Al and 2 As)", "farthest_move_of_the_struck_atom_Å": 5.88, "most_kinetic_energy_of_another_atom_eV": 10.2, "stored_energy_eV": 11.86, "fs": 833, "steps": 227, "drift_in_energy_as_percent_of_the_kick": -0.4}], "course_of_the_weakest_damaging_kick_in_r²SCAN": {"kick_eV": 29.7, "columns": ["fs", "the struck atom's distance from its site, Å", "its kinetic energy, eV", "the cell's potential energy, eV"], "rows": [[3.88, 0.56, 28.3, 1.4], [5.47, 0.79, 27.1, 2.59], [7.1, 1.01, 25.75, 3.89], [11.33, 1.57, 23.59, 5.67], [16.56, 2.23, 22.6, 6.04], [24.2, 3.09, 12.37, 14.76], [35.93, 3.28, 6.07, 9.83], [54.4, 2.84, 5.14, 12.67], [81.89, 2.28, 0.69, 18.78], [123.24, 2.27, 1.27, 21.83], [180.58, 3.32, 1.63, 21.39], [271.24, 4.85, 0.39, 20.89], [405.86, 5.37, 0.24, 18.64], [609.39, 5.35, 0.65, 17.02]], "highest_potential_energy": {"eV": 22.44, "as_percent_of_the_kick": 76, "fs": 158.2, "the_struck_atom's_distance_from_its_site_Å": 2.77}, "most_kinetic_energy_of_another_atom": {"element": "As", "eV": 10.23, "fs": 37.6}, "closest_approaches_Å": {"Al–Al": 2.01, "Al–As": 1.52, "As–As": 2.15}, "error_of_the_PAW_files_for_two_free_atoms_that_close_as_percent_of_the_kick": {"Al–As": -0.3, "As–As": -0.1}}, "what_it_leaves_in_r²SCAN": {"kick_eV": 29.7, "the_struck_atom_ends": "on another site of its own element, 5.5 Å from its start", "empty_sites": [{"element": "Al", "from_the_struck_atom's_site_Å": 0.0}, {"element": "As", "from_the_struck_atom's_site_Å": 4.71}], "atoms_out_of_place": 3, "those_atoms": [{"atom": "another As (number 13)", "moved_Å": 4.65, "nearest_site": "As", "from_that_site_Å": 1.45, "from_the_nearest_empty_site_or_its_periodic_image_Å": 4.65, "shares_that_site_with_number": 9, "neighbours_Å": [["Al", 2.38], ["Al", 2.43], ["As", 2.48], ["Al", 2.8], ["As", 2.9], ["Al", 2.97]]}, {"atom": "another Al (number 12)", "moved_Å": 2.93, "nearest_site": "As", "from_that_site_Å": 2.09, "from_the_nearest_empty_site_or_its_periodic_image_Å": 4.61, "neighbours_Å": [["As", 2.43], ["As", 2.55], ["As", 2.59], ["As", 2.68], ["As", 2.7], ["Al", 2.93], ["Al", 2.98]]}, {"atom": "another As (number 9)", "moved_Å": 1.16, "nearest_site": "As", "from_that_site_Å": 1.16, "from_the_nearest_empty_site_or_its_periodic_image_Å": 6.48, "shares_that_site_with_number": 13, "neighbours_Å": [["Al", 2.4], ["As", 2.48], ["Al", 2.51], ["Al", 2.54], ["Al", 2.7]]}], "atoms_that_took_a_like_atom's_site": 1, "stored_energy_eV": 11.86, "stored_as_percent_of_the_kick": 40}, "energies_by_method": {"about": "Single points in VASP, without spin, on the r²SCAN structures from the kick of 29.7 eV, each less the perfect cell's energy in the same method. They show how far the methods agree on the energies behind the threshold, and aren't thresholds themselves.", "potential_energy_of_its_highest_frame": {"r²SCAN": {"eV": 22.44}, "PBEsol": {"eV": 19.66, "percent_over_r²SCAN": -12.4}, "RPBE": {"eV": 20.84, "percent_over_r²SCAN": -7.1}, "HSE06": {"eV": 22.27, "percent_over_r²SCAN": -0.8}, "with_other_settings": {"r²SCAN on four k-points": {"eV": 22.39, "percent_over_r²SCAN": -0.2}}, "the_methods_agree_on_its_sign": true}, "energy_stored_in_the_relaxed_damage": {"r²SCAN": {"eV": 11.86}, "PBEsol": {"eV": 9.91, "percent_over_r²SCAN": -16.4}, "RPBE": {"eV": 10.4, "percent_over_r²SCAN": -12.3}, "HSE06": {"eV": 11.68, "percent_over_r²SCAN": -1.4}, "with_other_settings": {"r²SCAN on four k-points": {"eV": 11.83, "percent_over_r²SCAN": -0.3}}, "the_methods_agree_on_its_sign": true}, "spin": "In r²SCAN, a start from parallel moments on the atoms around the damage finds no lower state with spin."}, "projectiles_from_r²SCAN's_threshold_for_any_damage": {"about": "The least energy with which each could hand a free atom of this element 28.4 eV, in one head-on collision. These aren't a real ion's thresholds: it loses energy on its way in and pushes on several atoms at once, but in a compound can hand on more by way of another element's atom.", "ions_eV": {"H": 205.0, "He": 63.1, "B": 34.8, "F": 29.3, "Ar": 29.5, "As": 36.5, "Xe": 50.2}, "electron_keV": 275.0}, "structures": {"about": "Lengths are in Å, positions are Cartesian, and atoms are counted from 0.", "primitive_cell": {"symbols": ["Al", "As"], "cell": [[0.0, 2.8381, 2.8381], [2.8381, 0.0, 2.8381], [2.8381, 2.8381, 0.0]], "positions": [[0.0, 0.0, 0.0], [1.4191, 1.4191, 1.4191]]}, "struck_atom_of_the_primitive_cell": 0, "supercell_in_primitive_vectors": [[-5, 2, 2], [-2, 5, -1], [2, 1, -5]], "struck_atom_of_the_supercell": {"number": 0, "starts_at": [14.191, -11.352, -2.838]}, "supercell_after_the_kick_of_29.7_eV": {"symbols": ["Al", "As", "Al", "As", "Al", "As", "Al", "As", "Al", "As", "Al", "As", "Al", "As", "Al", "As", "Al", "As", "Al", "As", "Al", "As", "Al", "As", "Al", "As", "Al", "As", "Al", "As", "Al", "As", "Al", "As", "Al", "As", "Al", "As", "Al", "As", "Al", "As", "Al", "As", "Al", "As", "Al", "As", "Al", "As", "Al", "As", "Al", "As", "Al", "As", "Al", "As", "Al", "As", "Al", "As", "Al", "As", "Al", "As", "Al", "As", "Al", "As", "Al", "As", "Al", "As", "Al", "As", "Al", "As", "Al", "As", "Al", "As", "Al", "As", "Al", "As", "Al", "As", "Al", "As", "Al", "As", "Al", "As", "Al", "As", "Al", "As", "Al", "As", "Al", "As", "Al", "As", "Al", "As", "Al", "As", "Al", "As", "Al", "As", "Al", "As", "Al", "As", "Al", "As", "Al", "As", "Al", "As", "Al", "As", "Al", "As", "Al", "As", "Al", "As", "Al", "As", "Al", "As", "Al", "As", "Al", "As", "Al", "As", "Al", "As", "Al", "As"], "cell": [[11.3525, -8.5144, -8.5144], [11.3525, -8.5144, 8.5144], [-11.3525, -8.5144, 8.5144]], "positions": [[8.68, -10.96, -2.49], [15.52, -10.08, -1.55], [14.16, -14.11, -0.08], [15.63, -12.71, 1.34], [14.18, -17.02, 2.78], [15.55, -15.48, 4.11], [17.03, -14.09, 2.74], [18.46, -12.74, 4.23], [13.89, -20.05, 5.55], [14.87, -19.2, 7.57], [8.64, -8.45, -5.84], [9.95, -7.06, -4.3], [5.61, -10.97, -2.63], [5.38, -9.05, -1.15], [11.72, -8.32, -3.23], [12.79, -7.14, -1.4], [8.54, -14.23, 0.06], [9.91, -12.77, 1.46], [11.71, -11.73, 0.22], [12.81, -9.93, 1.4], [8.5, -17.05, 2.85], [9.93, -15.62, 4.26], [11.37, -14.22, 2.86], [12.78, -12.77, 4.25], [14.24, -11.35, 2.83], [15.64, -9.92, 4.25], [8.5, -19.88, 5.64], [9.92, -18.44, 7.09], [11.34, -17.03, 5.69], [12.79, -15.63, 7.09], [14.19, -14.17, 5.69], [15.62, -12.79, 7.1], [8.51, -22.68, 8.47], [9.92, -21.28, 9.93], [5.96, -8.07, -3.24], [7.33, -6.94, -1.51], [2.82, -14.22, 0.03], [4.21, -12.91, 1.6], [5.61, -11.46, 0.26], [7.16, -9.99, 1.47], [8.49, -8.84, -0.33], [9.88, -7.29, 1.24], [2.8, -17.12, 2.92], [4.26, -15.7, 4.33], [5.67, -14.28, 2.97], [7.1, -12.8, 4.3], [8.54, -11.36, 2.94], [9.98, -9.93, 4.29], [11.34, -8.54, 2.78], [12.76, -7.11, 4.23], [5.65, -17.13, 5.78], [7.12, -15.62, 7.1], [8.53, -14.2, 5.71], [9.98, -12.78, 7.1], [11.39, -11.35, 5.69], [12.82, -9.94, 7.1], [5.66, -19.76, 8.43], [7.12, -18.43, 9.93], [8.54, -16.98, 8.55], [9.93, -15.54, 10.0], [-0.03, -11.34, 0.01], [1.31, -9.93, 1.54], [2.73, -8.54, 0.1], [4.26, -7.12, 1.41], [5.71, -5.71, -0.04], [7.1, -4.29, 1.39], [0.04, -14.17, 2.79], [1.41, -12.79, 4.29], [2.81, -11.35, 2.89], [4.26, -9.92, 4.26], [5.7, -8.52, 2.83], [7.11, -7.11, 4.24], [2.86, -14.22, 5.69], [4.26, -12.78, 7.11], [5.66, -11.36, 5.68], [7.08, -9.95, 7.09], [8.49, -8.54, 5.66], [9.89, -7.16, 7.1], [2.97, -17.13, 8.42], [4.27, -15.61, 9.93], [5.7, -14.21, 8.51], [7.14, -12.78, 9.93], [8.54, -11.35, 8.49], [9.99, -9.97, 9.89], [5.71, -17.02, 11.34], [7.12, -15.58, 12.77], [0.04, -5.67, 0.05], [1.43, -4.25, 1.48], [2.85, -2.86, 0.05], [4.27, -1.44, 1.46], [-2.83, -11.31, 2.83], [-1.44, -9.91, 4.31], [-0.04, -8.45, 2.94], [1.41, -7.02, 4.28], [2.94, -5.61, 2.92], [4.17, -4.14, 4.37], [-2.68, -14.02, 5.61], [-1.33, -12.69, 7.12], [0.05, -11.3, 5.68], [1.45, -9.88, 7.09], [2.85, -8.44, 5.67], [4.28, -7.03, 7.07], [5.65, -5.59, 5.58], [7.09, -4.24, 7.08], [-0.02, -14.26, 8.49], [1.4, -12.78, 9.91], [2.82, -11.35, 8.49], [4.25, -9.91, 9.89], [5.67, -8.48, 8.46], [7.09, -7.08, 9.9], [2.8, -14.23, 11.29], [4.34, -12.69, 12.79], [5.72, -11.3, 11.22], [7.2, -9.9, 12.67], [2.85, -17.03, 14.17], [4.25, -15.6, 15.62], [0.03, -0.01, -0.02], [1.44, 1.38, 1.43], [-2.79, -5.55, 2.96], [-1.44, -4.06, 4.44], [0.06, -2.76, 2.93], [1.59, -1.61, 4.41], [-5.67, -11.35, 5.68], [-4.28, -9.93, 7.11], [-2.86, -8.51, 5.72], [-1.43, -7.06, 7.08], [0.04, -5.56, 5.77], [1.59, -4.1, 6.93], [-2.85, -11.36, 8.51], [-1.44, -9.92, 9.91], [-0.01, -8.49, 8.51], [1.43, -7.07, 9.9], [-2.84, -14.3, 11.24], [-1.45, -12.83, 12.7], [-0.05, -11.38, 11.31], [1.37, -9.92, 12.71], [-0.11, -14.29, 14.14], [1.26, -12.93, 15.62], [-5.65, -5.73, 5.71], [-4.29, -4.17, 7.11], [-5.7, -8.54, 8.55], [-4.28, -7.09, 9.95], [-5.71, -11.46, 11.41], [-4.27, -9.95, 12.76]]}}, "run_times": ["r²SCAN relaxation of the crystal's own cell in VASP (2 atoms): 82 s on 16 vCPUs (AMD EPYC).", "r²SCAN relaxation in VASP (144 atoms): 233 s on 32 vCPUs (Intel Xeon).", "a leg of a r²SCAN trajectory in VASP, 13 runs (144 atoms): 1,340 to 3,661 s each on 32 vCPUs (AMD EPYC, Intel Xeon).", "r²SCAN relaxation after a trajectory, in VASP (144 atoms): 620 s on 32 vCPUs (Intel Xeon).", "single points in VASP (r²SCAN, PBEsol, RPBE), 3 runs (144 atoms): 133 to 157 s each on 32 vCPUs (AMD EPYC, Intel Xeon).", "single point in VASP (r²SCAN), 4 runs (144 atoms): 240 to 390 s each on 32 vCPUs (AMD EPYC).", "single points in VASP (r²SCAN, HSE06), 3 runs (144 atoms): 1,004 to 1,429 s each on 32 vCPUs (AMD EPYC).", "r²SCAN single point in VASP, with Bader's charges by critic2 (144 atoms): 220 s on 32 vCPUs (AMD EPYC)."]}